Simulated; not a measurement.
{"formula": "Sr2AuN", "space_group": "Cmcm", "property": "dilute substitutional solute", "of": {"solute": "Ni"}, "method": {"name": "r²SCAN supercell, relaxed in a fixed cell and corrected for its strain", "program": "dft", "known_error": "In pure non-magnetic metals, plain r²SCAN missed 22 measured heats of solution by 0.13 eV on average and up to 0.5, 32 changes of volume by 0.6 Å³ and up to 3.8, with transition metals' the worst, and 18 bindings with a vacancy by 0.07 eV and up to 0.2, and all three heats at saturation were 0.3 to 0.7 eV too high; no compound was checked."}, "notes": ["One atom of Ni took the place of one of Au or Sr or N in a supercell of 72 atoms that repeats every 11.1 Å, and the atoms were relaxed in the fixed cell. Each of four unlike sites was calculated.", "An element's sites are numbered in the order in which the structure lists them.", "The values leave out spin–orbit coupling."], "caution": "Some of these results are doubtful; see the notes after them.", "structure": {"cell": {"a": 3.751, "b": 19.083, "c": 5.252}, "sites": [["Sr", "4c", 0, 0.1003, 0.25], ["Sr", "4c", 0, 0.2854, 0.25], ["Au", "4c", 0, 0.4602, 0.25], ["N", "4c", 0, 0.6921, 0.25]], "relaxed_in": "r²SCAN", "starting_structure": "a measured one from the Crystallography Open Database"}, "values": {"replaces": "Au", "heat_of_solution_from_its_element_eV": 1.38, "chemical_potential_of_the_replaced_atom_for_that_heat_from_its_element_eV": -0.93, "heat_of_solution_at_saturation_eV": 2.29, "change_of_volume_Å3_per_solute_atom": -0.5, "solute_moment_μB": 0.9}, "ground_state": {"method": "r²SCAN", "program": "dft", "energy_above_hull_meV_per_atom": 3, "magnetic_order": "none"}, "notes_on_the_results": {"notes": ["Its heat of solution on Au is 1.38 eV, counted from ferromagnetic fcc Ni (space group Fm-3m). By these energies the host can't form from its gas at 1000 K and 1 bar, so that is in the growth that needs the least of it, with a chemical potential, counted from the element at 0 K, of −0.93 eV for Au, in equilibrium with solid SrAu from the Materials Project, solid SrN from the Materials Project and solid Sr₈AuN₄ from Alexandria. The heat would be 1.62 eV on Sr1, 1.67 eV on N and 1.86 eV on Sr2. At saturation the heat on Au is 2.29 eV, with chemical potentials, counted from the elements at 0 K, of −0.92 eV for Ni and −0.93 eV for Au, in equilibrium with solid SrAu from the Materials Project, solid SrN from the Materials Project, solid Sr₂NiN₂ and solid Sr₈AuN₄ from Alexandria. That heat depends on how stable solid Sr₈AuN₄ really is, for which only a predicted structure was used. The higher the heat at saturation, the less dissolves.", "With the Ni on Au, relaxing moves the nearest atoms: 2 Au by 0.26 Å inwards; 7 Sr by between 0.06 Å inwards and 0.13 Å outwards. The Ni ends 0.49 Å off the site, and as nearest neighbours has 3 Au at 2.66 to 2.78 Å and 7 Sr at 2.98 to 3.79 Å. By the cell's stress and the host's bulk modulus, each atom of Ni would shrink the crystal by 0.5 Å³, or 2% of a mean atom's volume. The Ni has a moment of 0.93 μB. A real solute's may fluctuate or be screened, which this calculation can't show, and its size and heat depend on it. The cell has a net moment of 0.98 μB, along the solute's.", "On Sr1 the Ni would change the volume by −10.4 Å³, ends 1.16 Å off the site, has a moment of 1.13 μB, and has 2 N at 1.79 Å. On N it would change the volume by +14.3 Å³, ends 0.74 Å off the site, has next to no moment, and has 6 Sr at 2.69 to 3.19 Å and 1 Au at 2.72 Å. On Sr2 it would change the volume by −22.1 Å³, ends 0.52 Å off the site, has a moment of 1.54 μB, and has 4 N at 1.99 to 2.11 Å.", "No site between the atoms was calculated. Each cell was relaxed again after the Ni had been pushed 0.3 Å off its place, so that no symmetry could hold it. That lowered the cell's energy by 0.04 eV for the lone Ni on Au and 0.02 eV for the lone Ni on N, and the results above are for those forms. A lower form may still have been missed. Zero-point motion and the entropy of vibrations are left out.", "Only the neutral solute was calculated. The host's bands only touch or overlap slightly, so the real crystal may have a gap, and a charged solute may then cost less.", "The remaining notes are on the crystal's structure and ground state.", "The ground state's bands, in r²SCAN, touch or overlap only slightly, and that functional can close a real gap."]}, "run_times": {"this_property": ["Choice of a supercell: 3 s on 16 vCPUs (AMD EPYC).", "r²SCAN single point, 3 runs (8 atoms, 216 k-points): 33 to 46 s each on 4 vCPUs (AMD EPYC), summing to 2.0 min.", "r²SCAN single point, 13 runs (72 atoms): from 59 s (8 k-points, spin-polarised) to 8.2 min (24 k-points, spin-polarised) on 16 vCPUs (AMD EPYC), summing to 31 min.", "r²SCAN relaxation in a fixed cell, 21 runs (72 atoms, 8 k-points): from 41 s (4 steps) to 4.3 min (spin-polarised, 5 steps) on 16 vCPUs (AMD EPYC), summing to 37 min.", "Together these used 18 vCPU-hours.", "Its runs, timed or not, include those on the perfect crystal, but not any shared ones behind its elements' energies and its competing phases."]}}